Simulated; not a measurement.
{"formula": "BaMg2AgGa", "space_group": "I4mm", "property": "relaxed structure and formation energy", "method": {"name": "r²SCAN", "program": "dft", "known_error": "On alloys and other crystals with few anions or none in our tests, it missed measured formation enthalpies by 0.05 eV per atom and volumes by 1.5% on average. Its competing phases and elements may have used any of our builds. Put on one zero, their energies agreed within 0.13 meV per atom in nine of ten, but about one magnetic run in fifty ended in another state."}, "notes": ["A learned potential took the relaxation's first steps, and DFT finished it. No distortion of lower symmetry was looked for, except any that an order of spins or orbitals brings, so the crystal may be unstable against one.", "The hull is built from a list of measured and predicted phases of these elements, in the same method. Most of those were relaxed by a learned potential and then loosely by DFT, which in a few left the potential's cell as it was.", "In our tests the cohesive energies of 22 transition metals missed by 0.4 eV per atom on average, and a compound carries its elements' errors in proportion.", "The states at the Fermi level are averaged over about 0.1 eV.", "The formation energy is relative to bcc Ba, hcp Mg, fcc Ag and α-Ga.", "Our list of phases has no other structure of this formula, so none was compared."], "values": {"formation_energy_eV_per_atom": -0.28, "energy_above_hull_meV_per_atom": 28, "cohesive_energy_eV_per_atom": 2.51, "band_gap_eV": 0.0, "states_at_fermi_level_per_eV_per_atom": 0.69, "unenhanced_sommerfeld_coefficient_mJ_per_K2_per_mol_of_atoms": 1.63, "density_g_per_cm3": 4.6, "volume_Å3_per_atom": 26.27, "magnetic_order": "none", "dimensions_of_bonding": 3, "is_polar": true, "nearest_neighbours_Å": {"Ag–Ga": 2.68, "Mg–Ga": 2.79, "Ba–Ga": 3.62}, "neighbours": {"Ba": "4 Ga at 3.62 Å, 4 Ag at 3.64 Å and 8 Mg (4 at 3.66 and 4 at 3.84 Å)", "Mg": "2 Ga at 2.79 Å, 2 Ag at 2.89 Å, 4 Mg at 3.37 Å and 4 Ba (2 at 3.66 and 2 at 3.84 Å) [distorted cuboctahedron]", "Ag": "1 Ga at 2.68 Å, 4 Mg at 2.89 Å and 4 Ba at 3.64 Å", "Ga": "1 Ag at 2.68 Å, 4 Mg at 2.79 Å and 4 Ba at 3.62 Å"}, "lowest_mixture_of_other_formulas": [{"formula": "BaMgGa", "space_group": "P4/nmm", "share_of_atoms": 0.6, "formation_energy_eV_per_atom": -0.372, "structure_is_from": "OQMD"}, {"formula": "MgAg", "space_group": "Pm-3m", "share_of_atoms": 0.4, "formation_energy_eV_per_atom": -0.211, "structure_is_from": "the Materials Project"}], "energy_above_that_mixture_meV_per_atom": 28}, "structure": {"cell": {"a": 4.766, "c": 11.562}, "sites": [["Ba", "2a", 0, 0, 0], ["Mg", "4b", 0, 0.5, 0.2398], ["Ag", "2a", 0, 0, 0.3819], ["Ga", "2a", 0, 0, 0.6138]], "relaxed_in": "r²SCAN", "before_relaxation": {"source": "a calculated one from the Open Quantum Materials Database", "space_group": "I4mm", "cell": {"a": 4.733, "c": 11.961}, "sites": [["Ba", "2a", 0, 0, 0], ["Mg", "4b", 0, 0.5, 0.2419], ["Ag", "2a", 0, 0, 0.3814], ["Ga", "2a", 0, 0, 0.6113]]}}, "notes_on_the_results": {"notes": ["Weak moments appear on a coarse mesh of k-points, but not on the finest."]}, "run_times": {"relaxation_and_ground_state": ["The learned potential PET-MAD, first guess at the structure, which DFT may not use (5 atoms): 19 s on 4 vCPUs (Intel Xeon).", "r²SCAN single point, 5 runs (5 atoms): from 7 s (243 k-points, light settings) to 68 s (864 k-points, spin-polarised) on 4 vCPUs (AMD EPYC), summing to 1.8 min.", "r²SCAN relaxation, 2 runs (5 atoms, 288 k-points, spin-polarised, 6 steps): 52 to 53 s each on 4 vCPUs (AMD EPYC).", "r²SCAN single point with band energies (5 atoms, 400 k-points, bands at 153 k-points): 19 s on 4 vCPUs (AMD EPYC).", "Together these used 17 vCPU-minutes."]}}